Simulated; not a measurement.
{"formula": "MnInBrCl2", "space_group": "P2_1/m", "property": "band gap", "method": {"name": "HSE06, without phonons or spin–orbit coupling", "program": "dft", "known_error": "We have no test on such magnets, and in our tests on 44 magnetic insulators of 3d metals HSE06 missed the measured gap by 0.7 eV on average."}, "notes": ["Whether the gap is direct is judged in the zone of the magnetic cell, which is twice as large as the crystal's primitive cell and folds its bands.", "Excitations within a partly filled d shell can absorb light far below this gap.", "HSE06 with spin–orbit coupling isn't set up here for magnets.", "Spin–orbit coupling, which is left out, may change this gap.", "The remaining notes are on the crystal's structure and ground state.", "r²SCAN+U+rVV10 can choose the wrong magnetic order, or give one to a crystal that really has none."], "caution": "The crystal's structure or ground state is in some doubt; see the notes after the results.", "values": {"band_gap_eV": 3.74, "gap_type": "indirect, but nearly direct", "least_direct_gap_eV": 3.76, "band_gap_with_spin_orbit_eV": null, "sizes_of_the_largest_moments_within_atomic_spheres_μB": {"Mn": 4.37}}, "structure": {"cell": {"a": 7.991, "b": 5.1, "c": 7.369, "beta": 108.1}, "sites": [["Mn", "2e", 0.048, 0.25, 0.2048], ["In", "2e", 0.4557, 0.25, 0.7714], ["Br", "2e", 0.7997, 0.25, 0.3416], ["Cl", "2e", 0.3571, 0.25, 0.3577], ["Cl", "2e", 0.9627, 0.25, 0.8532]], "relaxed_in": "r²SCAN+U+rVV10 (U = 1.7 eV on Mn)", "starting_structure": "a calculated one from the Alexandria database"}, "ground_state": {"method": "r²SCAN+U+rVV10", "program": "dft", "energy_above_hull_meV_per_atom": 71, "band_gap_eV": 3.2, "magnetic_order": "antiferromagnetic"}, "notes_on_the_results": {"notes": ["The remaining notes are on the crystal's structure and ground state.", "The crystal's relaxation moved far from the starting structure."]}, "run_times": {"this_property": ["HSE06 single point with band energies (20 atoms, 12 k-points, bands at 8 k-points, spin-polarised): 42 s on 16 vCPUs (Intel Xeon)."]}}